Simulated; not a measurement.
{"formula": "NaCa2YCl8", "space_group": "P2/m", "property": "electric field gradients and quadrupole couplings", "method": {"name": "r²SCAN+rVV10", "program": "dft", "known_error": "In our tests on 74 crystals, 83 quadrupole couplings of various elements lay typically 10% from the measured ones, and within 25% four times in five, though small ones can be far off."}, "notes": ["The gradients are for atoms at rest. Vzz is the tensor's principal value of largest size. A coupling is the size of eQVzz/h, for the isotope's tabulated quadrupole moment Q (Stone, IAEA, INDC(NDS)-0833, 2021). A site's number counts its element's sites in the structure's order.", "The remaining notes are on the crystal's structure and ground state.", "The gap of a halide in r²SCAN+rVV10 is typically 25 to 35% too narrow, by our tests."], "caution": "Some of these results are doubtful; see the notes after them.", "values": {"sites": {"Na": {"Vzz_1e21_V_per_m2": -0.57, "asymmetry": 0.55, "isotope": "23Na", "quadrupole_coupling_size_MHz": 1.43, "highest_NQR_line_MHz": 0.75}, "Ca": {"Vzz_1e21_V_per_m2": -0.8, "asymmetry": 0.26, "isotope": "43Ca", "quadrupole_coupling_size_MHz": 0.79, "highest_NQR_line_MHz": 0.168}, "Y": {"Vzz_1e21_V_per_m2": 3.4, "asymmetry": 0.6}, "Cl1": {"Vzz_1e21_V_per_m2": -3.66, "asymmetry": 0.09, "Vzz_axis": "at 85° to its shortest bond (to Ca)", "isotope": "35Cl", "quadrupole_coupling_size_MHz": 7.23, "highest_NQR_line_MHz": 3.62}, "Cl2": {"Vzz_1e21_V_per_m2": -5.35, "asymmetry": 0.9, "Vzz_axis": "at 83° to its shortest bond (to Y)", "isotope": "35Cl", "quadrupole_coupling_size_MHz": 10.6, "highest_NQR_line_MHz": 5.96}, "Cl3": {"Vzz_1e21_V_per_m2": 4.69, "asymmetry": 0.78, "Vzz_axis": "at 17° to its shortest bond (to Y)", "isotope": "35Cl", "quadrupole_coupling_size_MHz": 9.26, "highest_NQR_line_MHz": 5.08}}}, "structure": {"cell": {"a": 6.128, "b": 8.213, "c": 6.448, "beta": 90.36}, "sites": [["Na", "1a", 0, 0, 0], ["Ca", "2l", 0.5, 0.2414, 0.5], ["Y", "1b", 0, 0.5, 0], ["Cl", "2m", 0.2631, 0, 0.3376], ["Cl", "2n", 0.2579, 0.5, 0.3367], ["Cl", "4o", 0.2366, 0.2653, 0.8406]], "relaxed_in": "r²SCAN+rVV10", "starting_structure": "a calculated one from the Alexandria database"}, "ground_state": {"method": "r²SCAN+rVV10", "program": "dft", "energy_above_hull_meV_per_atom": 17, "magnetic_order": "none"}, "notes_on_the_results": {"notes": ["By Löwdin's projections, Cl1's p orbital along the axis of Vzz holds 1.91 electrons, and the two across it 1.85 each on average; Cl2's p orbital along the axis of Vzz holds 1.90 electrons, and the two across it 1.81 each on average; Cl3's p orbital along the axis of Vzz holds 1.79 electrons, and the two across it 1.88 each on average. These counts move charge from anions to cations, so they compare only between sites with like neighbours, and to about 0.03 electron. In our tests an imbalance of under 0.2 electron followed the gradient poorly.", "Where the asymmetry is near 1, Vzz's sign and axis say little."]}, "run_times": {"this_property": ["r²SCAN+rVV10 single point with electric field gradients (12 atoms, 108 k-points): 9 s on 16 vCPUs (Intel Xeon).", "r²SCAN+rVV10 single point (12 atoms, 108 k-points): 18 s on 16 vCPUs (Intel Xeon).", "Together these used 7.2 vCPU-minutes."]}}